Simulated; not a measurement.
{"formula": "RbTl3U2S6", "space_group": "C2/m", "property": "effective masses", "method": {"name": "r²SCAN+rVV10 without spin–orbit coupling or phonons, as the bare bands' conductivity masses, averaged over each edge's carriers at 300 K", "program": "The DFT code and BoltzTraP2 26.3.1"}, "notes": ["A carrier's mass is the harmonic mean over directions.", "The distance to the next band is the least at one k-point, among the states within 0.1 eV of the edge.", "The moments are held in their order, which a real crystal may have lost at 300 K. Another order, even of nearly the same energy, can halve or double a heavy mass.", "Values are capped at 50 mₑ. A heavier mass is only rough, and the interpolation's noise can make it far too light.", "In reality an actinide's 5f bands are much changed by spin–orbit coupling and by correlation, which are left out, so the figures for any edge that is made of them are only a rough guide.", "The remaining notes are on the crystal's structure and ground state.", "A partly filled 5f shell has several states in r²SCAN, and a calculation can end in one that is up to 0.1 eV per atom above the lowest, with another gap and another ranking of the magnetic orders.", "The ground state's moments on uranium are the spins alone, without the orbital moments that spin–orbit coupling brings. The real moments on uranium, and their order, may be quite different, or they may vanish.", "r²SCAN puts the filled 5f levels of uranium too high and the empty ones too low, so the real gap may be much wider than r²SCAN's.", "The ground state's two gaps alone don't show whether spin–orbit coupling has inverted the bands.", "With spin–orbit coupling a gap in r²SCAN+rVV10 is usually too narrow, unless the bands are inverted, so it needn't be nearer the real one than the gap without.", "r²SCAN+rVV10 can choose the wrong magnetic order, or give one to a crystal that really has none."], "caution": "Some of these results are doubtful; see the notes after them.", "structure": {"cell": {"a": 19.134, "b": 4.164, "c": 8.764, "beta": 102.34}, "sites": [["Rb", "2a", 0, 0, 0], ["Tl", "2c", 0, 0, 0.5], ["Tl", "4i", 0.3426, 0, 0.1683], ["U", "4i", 0.3247, 0, 0.6656], ["S", "4i", 0.1785, 0, 0.5557], ["S", "4i", 0.1856, 0, 0.1349], ["S", "4i", 0.4591, 0, 0.7219]], "relaxed_in": "r²SCAN+rVV10", "starting_structure": "a calculated one from the Alexandria database"}, "values": {"electron_mass_mₑ": 35, "electron_masses_by_direction_mₑ": {"along b": 15, "at 3° from c": "over 50", "at 3° from the normal to the bc plane": "over 50"}, "electron_density_of_states_mass_mₑ": 9.5, "effective_density_of_conduction_states_at_300_K_per_cm3": 7.4e+20, "distance_to_the_next_conduction_band_of_its_spin_eV": 0.03, "hole_mass_mₑ": 3.0, "hole_masses_by_direction_mₑ": {"along b": 1.0, "along c": 49, "normal to the bc plane": "over 50"}, "hole_density_of_states_mass_mₑ": 3.7, "effective_density_of_valence_states_at_300_K_per_cm3": 1.8e+20, "distance_to_the_next_valence_band_of_its_spin_eV": 0.24}, "ground_state": {"method": "r²SCAN+rVV10", "program": "dft", "energy_above_hull_meV_per_atom": 46, "magnetic_order": "antiferromagnetic", "kind_of_order_is_decided_in_this_method": false}, "notes_on_the_results": {"notes": ["Electrons: 15.4 mₑ along b, 61 at 3° from c and 270 at 3° from the normal to the bc plane, with a harmonic mean of 35.4. Their density-of-states mass, with all bands and valleys, is 9.51 mₑ. At the edge's own wavevector, the next band of its spin lies 0.44 eV higher. Among the states within 0.1 eV of the edge, that vertical distance falls to about 0.03 eV.", "Holes: 1.03 mₑ along b, 48.9 along c and over 100000 normal to the bc plane, with a harmonic mean of 3.04. Their density-of-states mass, with all bands and valleys, is 3.72 mₑ. At the edge's own wavevector, the next band of its spin lies 0.29 eV lower. Among the states within 0.1 eV of the edge, that vertical distance falls to about 0.24 eV.", "The gap of these bands, 0.37 eV, is well under HSE06's, 1.93, so their edges may be other states than the real ones, or have other shapes.", "The magnetic cell is twice as large as the crystal's primitive cell. That folds the bands, so the next band can be the same one, brought from another wavevector.", "The remaining notes are on the crystal's structure and ground state.", "The magnetic order is undecided, since the lowest states are too close to rank with confidence."], "on_the_method": {"known_error": "We have no test on magnets or on bands as narrow as its electrons' and holes', whose masses depend strongly on the functional, and whose real carriers often hop as small polarons."}}, "run_times": {"this_property": ["r²SCAN+rVV10 single point with band energies, 5 runs (24 atoms, 120 k-points, spin-polarised): from 6.2 min to 21 min (both of those: bands at 320 k-points) on 16 vCPUs, summing to 78 min.", "BoltzTraP2, band interpolation and Boltzmann transport (24 atoms, 14 bands, 282 irreducible k-points): 4 s on 4 vCPUs (Intel Xeon).", "Together these used 21 vCPU-hours."]}}